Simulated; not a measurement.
{"formula": "NaAl(AsO4)F", "space_group": "C2/c", "property": "electronic permittivity and Born charges", "method": {"name": "HSE06 perturbation theory, with the ions held, on the structure from r²SCAN", "program": "dft", "known_error": "In our tests of HSE06 on 19 crystals without moments, the electronic permittivity was typically 2% from the measured one, and at worst 35% too low."}, "notes": ["The indices and the reflectance, at normal incidence, hold well below the gap and above the vibrations, and the polarisability is by Clausius and Mossotti's relation. A single permittivity is a mean over directions, and the single index and the reflectance follow from the mean electronic permittivity. The principal indices are listed lowest first, and the birefringence is their spread.", "Tensors have x along a and y in the plane of a and b, and a Born tensor is that of the atom at its site's listed position, with a row for each direction of the field. An element's sites are numbered in the structure's order.", "The structure's stability wasn't tested in HSE06.", "The remaining notes are on the crystal's structure and ground state.", "The gap in r²SCAN is typically 20 to 30% too narrow, by our tests."], "values": {"electronic_permittivity": 2.61, "refractive_index": 1.62, "principal_refractive_indices": [1.599, 1.62, 1.631], "birefringence": 0.033, "reflectance_below_the_gap": 0.056, "electronic_polarisability_Å3_per_formula_unit": 7.38, "electronic_permittivity_tensor": [[2.58, 0, 0.03], [0, 2.66, 0], [0.03, 0, 2.6]], "born_charges_e": [{"site": "Na", "mean": 1.13, "tensor": [[1.17, 0, -0.04], [0, 1.13, 0], [-0.09, 0, 1.07]]}, {"site": "Al", "mean": 3.27, "tensor": [[3.21, 0.66, -0.09], [0.59, 3.43, -0.18], [0.55, -0.31, 3.17]]}, {"site": "As", "mean": 3.35, "tensor": [[3.24, 0, 0.42], [0, 3.41, 0], [0.16, 0, 3.4]]}, {"site": "O1", "mean": -1.61, "tensor": [[-1.47, 0.31, 0.19], [0.28, -1.86, -0.45], [0.13, -0.49, -1.51]]}, {"site": "O2", "mean": -1.65, "tensor": [[-1.83, -0.49, -0.52], [-0.49, -1.6, -0.29], [-0.58, -0.29, -1.52]]}, {"site": "F", "mean": -1.22, "tensor": [[-1.03, 0, 0.36], [0, -1.04, 0], [0.27, 0, -1.59]]}]}, "measured": ["Measured: refractive index 1.673 (durangite, at 589 nm).", "Measured: refractive index 1.673 (durangite, natural mineral).", "Measured: size of the birefringence 0.05 (durangite, single crystal, at 589 nm).", "Measured: size of the birefringence 0.05 (durangite, single crystal, at 589 nm, approximate)."], "structure": {"cell": {"a": 6.575, "b": 8.5, "c": 7.009, "beta": 115.5}, "sites": [["Na", "4e", 0, 0.3288, 0.25], ["Al", "4a", 0, 0, 0], ["As", "4e", 0, 0.6857, 0.25], ["O", "8f", 0.1025, 0.2028, 0.6115], ["O", "8f", 0.1994, 0.4361, 0.9157], ["F", "4e", 0, 0.066, 0.25]], "relaxed_in": "r²SCAN", "starting_structure": "a measured one from the Crystallography Open Database"}, "ground_state": {"method": "r²SCAN", "program": "dft", "energy_above_hull_meV_per_atom": 0, "magnetic_order": "none"}, "run_times": {"this_property": ["HSE06 single point (16 atoms, 16 k-points): 13 s on 16 vCPUs (Intel Xeon).", "HSE06 DFPT permittivity and Born charges with their ground state (16 atoms, 16 k-points, further k-points of its own for the field's response): 52 s on 16 vCPUs (Intel Xeon).", "Together these used 17 vCPU-minutes."]}}